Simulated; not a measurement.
{"formula": "RbTl2InCl6", "space_group": "R-3", "property": "band gap", "method": {"name": "HSE06, without phonons or spin–orbit coupling, but for the values that name the coupling", "program": "dft"}, "notes": ["The change that spin–orbit coupling makes to the gap is from HSE06 made self-consistent with it.", "In our tests on five halides of Tl or Pb, HSE06's gap with the coupling was 0.4 to 1.0 eV narrower than the measured one.", "Coordinates of k are in the reciprocal axes of the conventional cell."], "structure": {"cell": {"a": 8.035, "c": 16.761}, "sites": [["Rb", "3a", 0, 0, 0], ["Tl", "6c", 0, 0, 0.2647], ["In", "3b", 0, 0, 0.5], ["Cl", "18f", 0.0329, 0.27, 0.5877]], "relaxed_in": "r²SCAN+rVV10", "starting_structure": "a calculated one from the Alexandria database"}, "values": {"band_gap_eV": 4.82, "gap_type": "indirect", "valence_top_at": "zone-boundary point k = (0, 0, 1.5)", "conduction_bottom_at": "Γ", "least_direct_gap_eV": 4.94, "least_direct_gap_at": "zone-boundary point k = (0, 0, 1.5)", "band_gap_with_spin_orbit_eV": 4.73, "gap_type_with_spin_orbit": "direct, or nearly so", "least_direct_gap_with_spin_orbit_eV": 4.73}, "ground_state": {"method": "r²SCAN+rVV10", "program": "dft", "energy_above_hull_meV_per_atom": 43, "band_gap_eV": 4.15, "band_gap_with_spin_orbit_eV": 4.06, "magnetic_order": "none"}, "notes_on_the_results": {"notes": ["The remaining notes are on the crystal's structure and ground state.", "The crystal's relaxation began in space group R3 with 10 atoms in the primitive cell, and ended within 0.03 Å of the higher symmetry of space group R-3."], "on_the_method": {"known_error": "In our tests on ten ionic halides to which it gave 4 to 6 eV, HSE06 was 1.1 to 2.6 eV narrower than the measured band gap."}}, "run_times": {"this_property": ["HSE06 single point with band energies, 2 runs (10 atoms): 10 s (16 k-points, bands at 1 k-point) and 25 s (3×3×3 k-mesh, bands at 4 k-points) on 16 vCPUs (Intel Xeon).", "HSE06+SOC single point with band energies (10 atoms, 16 k-points, bands at 1 k-point): 1.7 min on 16 vCPUs (Intel Xeon).", "Together these used 36 vCPU-minutes."]}}